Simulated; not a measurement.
{"formula": "Ca5Mg", "space_group": "P4/mmm", "property": "plasma frequency and Fermi velocity", "method": {"name": "r²SCAN", "program": "Our DFT code and BoltzTraP2 26.3.1", "known_error": "In our tests on 28 metals, its plasma frequencies missed the measured ones by 13% in the median and were mostly too high, most of all in the magnets Fe and FeSn, at 1.7 and 2.6 times the measured."}, "notes": ["BoltzTraP2 interpolated the bands from 598 irreducible k-points. The sums over the Fermi surface are at 300 K, without spin–orbit coupling. The plasma frequency is Drude's, unscreened. All electrons are taken to have one mean free path λ, which isn't calculated. Correlations that make electrons heavier are left out."], "structure": {"cell": {"a": 4.017, "c": 14.62}, "sites": [["Ca", "1a", 0, 0, 0], ["Ca", "2g", 0, 0, 0.3676], ["Ca", "2h", 0.5, 0.5, 0.1837], ["Mg", "1d", 0.5, 0.5, 0.5]], "relaxed_in": "r²SCAN", "starting_structure": "a calculated one from the Alexandria database"}, "values": {"plasma_frequency_eV": 3.95, "rms_fermi_velocity_1e5_m_per_s": 4.7, "resistivity_times_mean_free_path_1e-16_ohm_m2": 16.7, "lowest_plasma_frequency_eV": 3.88, "highest_plasma_frequency_eV": 3.99, "resistivity_times_mean_free_path_along_best_axis_1e-16_ohm_m2": 16.6, "resistivity_times_mean_free_path_along_worst_axis_1e-16_ohm_m2": 16.8}, "ground_state": {"method": "r²SCAN", "program": "our DFT code", "energy_above_hull_meV_per_atom": 11, "magnetic_order": "none"}, "repeats": [{"of": "a sum over the Fermi surface", "report": ["Fermi surface at 300 K, on the structure that our DFT code relaxed, by BoltzTraP2 on VASP's bands in r²SCAN without spin–orbit coupling.", "The plasma frequency is 4.00 eV in the ab plane and 3.89 along c, with a root mean square of 3.96. The root-mean-square velocity is 4.74 × 10⁵ m/s. On its own k-mesh and at 300 K, this sum has 1.05 states per eV and atom at the Fermi level.", "With one mean free path for all electrons, the resistivity times that path is 16.8 × 10⁻¹⁶ Ω m² in the ab plane and 16.6 along c, with a harmonic mean of 16.7.", "Each run chooses its own uniform k-mesh, which here has 6,912 points, so part of any difference from another run may be the mesh's."], "run_times": {"this_calculation": ["BoltzTraP2, band interpolation and Boltzmann transport, 4 runs (6 atoms): from 6 s (9 bands, 98 irreducible k-points) to 9 s (9 bands, 243 irreducible k-points) on 4 vCPUs (AMD EPYC), summing to 29 s."]}}], "notes_on_the_results": {"notes": ["The plasma frequency is 3.99 eV in the ab plane and 3.88 along c, with a root mean square of 3.95. On their own k-mesh, these sums have 1.06 states per eV and atom at the Fermi level.", "The resistivity times λ is 16.8 × 10⁻¹⁶ Ω m² in the ab plane and 16.6 along c, with a harmonic mean of 16.7."]}, "run_times": {"this_property": ["Our DFT code, r²SCAN single point with band energies, 2 runs (6 atoms, 196 k-points): 13 s (bands at 98 k-points) and 14 s (bands at 45 k-points) on 4 vCPUs (AMD EPYC).", "Our DFT code, r²SCAN single point with band energies, 5 runs (6 atoms, 196 k-points): from 7 s (bands at 243 k-points) to 11 s (bands at 320 k-points) on 16 vCPUs (AMD EPYC), summing to 45 s.", "BoltzTraP2, band interpolation and Boltzmann transport, 4 runs (6 atoms): from 3 s (8 bands, 45 irreducible k-points) to 8 s (9 bands, 598 irreducible k-points) on 4 vCPUs (AMD EPYC), summing to 23 s.", "Together these used 15 vCPU-minutes."]}}